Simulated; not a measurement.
{"formula": "In3Ga8Sn", "space_group": "P3m1", "property": "orbital make-up of the electronic states", "method": {"name": "r²SCAN, with Löwdin's projections of the states", "program": "our DFT code", "known_error": "In our tests on 61 crystals, our DFT code and VASP agreed within 0.05 eV on a centre and 1 point on a share nine times in ten, but another choice of orbitals often changes a share by 10 to 60% of itself, and typically moves a centre by 0.1 eV, or by 0.3 for an early metal's d and 0.7 for a metal's p."}, "notes": ["Our DFT code projects the states on free atoms' orbitals, made orthogonal by Löwdin's method, and our own script averages over energy, so counts and shares are approximate.", "A shell's centre is the mean energy of the middle 80% of its filled states, over all its element's atoms, and its marks are the means around their 10% and 90% points. Its count includes its share of the bonds, so a formally empty shell has one too.", "Energies are from the Fermi level, and states are counted down to −17 eV. A shell may have gaps between its marks, so its centre is a mean and needn't be a level. Weight in a distant band can pull a mark far out, and the centre too.", "Densities of states are of both spins, and are converged to about 5%, except beside narrow peaks and in dips. Those at the Fermi level are averaged over about 0.1 eV, so beside a steep edge they take in its tail.", "The rest of the states lies in shells that aren't named, such as most elements' outer s, or in no orbital, as between the atoms.", "These states are calculated without spin–orbit coupling, which would split In 5p and Sn 5p.", "The remaining notes are on the crystal's structure and ground state.", "r²SCAN puts grey tin, the reference for Sn, about 0.1 eV per atom too far below white tin, the metal (against the real difference in Mehl et al., arXiv:2010.07168). So a metal's formation energy can be about 0.1 eV too high for each Sn atom, as our fit to measured intermetallics also finds, with a wide scatter. That changes its energy above the hull only where elemental Sn is a competing phase."], "structure": {"cell": {"a": 5.727, "c": 8.887}, "sites": [["In", "1a", 0, 0, 0], ["In", "1a", 0, 0, 0.3646], ["In", "1b", "1/3", "2/3", 0.484], ["Ga", "1c", "2/3", "1/3", 0.4297], ["Ga", "1c", "2/3", "1/3", 0.9273], ["Ga", "3d", 0.4944, 0.5056, 0.1748], ["Ga", "3d", 0.8392, 0.1608, 0.6791], ["Sn", "1b", "1/3", "2/3", 0.8448]], "relaxed_in": "r²SCAN", "starting_structure": "a calculated one from the Alexandria database"}, "values": {"filled_shells": {"In 5s": {"electrons_per_atom": 1.3, "centre_eV": -3.98, "lower_mark_eV": -8.2, "upper_mark_eV": -0.9}, "In 5p": {"electrons_per_atom": 1.5, "centre_eV": -4.16, "lower_mark_eV": -9.4, "upper_mark_eV": -0.6}, "Ga 4s": {"electrons_per_atom": 1.3, "centre_eV": -5.29, "lower_mark_eV": -9.9, "upper_mark_eV": -1.1}, "Ga 4p": {"electrons_per_atom": 1.8, "centre_eV": -4.29, "lower_mark_eV": -9.0, "upper_mark_eV": -0.7}, "Sn 5s": {"electrons_per_atom": 1.6, "centre_eV": -6.06, "lower_mark_eV": -9.8, "upper_mark_eV": -1.7}, "Sn 5p": {"electrons_per_atom": 2.0, "centre_eV": -3.26, "lower_mark_eV": -8.3, "upper_mark_eV": -0.5}}, "states_at_the_fermi_level_per_eV_per_atom": 0.38, "mean_states_per_eV_per_atom_in_ranges_from_the_fermi_level": {"−1.5 to 0 eV": 0.39, "−0.3 to 0 eV": 0.41, "0 to 0.3 eV": 0.4, "0 to 1.5 eV": 0.42}, "shares_at_the_fermi_level_percent": {"Ga 4p": 45, "Ga 4s": 18, "In 5p": 16, "In 5s": 9, "Sn 5p": 8, "Sn 5s": 2, "the rest": 3}, "states_at_the_fermi_level_per_eV_per_atom_of_its_element": {"In 5s": 0.14, "In 5p": 0.23, "Ga 4s": 0.099, "Ga 4p": 0.26, "Sn 5s": 0.08, "Sn 5p": 0.36}}, "ground_state": {"method": "r²SCAN", "program": "our DFT code", "energy_above_hull_meV_per_atom": 141, "magnetic_order": "none"}, "notes_on_the_results": {"notes": ["Within 1.5 eV of the Fermi level the density of states, per eV and atom and averaged over about 0.1 eV, is highest (0.46) at the upper end of that range. Within 1.5 eV of the Fermi level it is lowest (0.34) at −1.00 eV."]}, "run_times": {"this_property": ["Our DFT code, r²SCAN single point with density of states (12 atoms, 196 k-points, 1,352-point k-mesh for the density of states): 49 s on 16 vCPUs (AMD EPYC)."]}}